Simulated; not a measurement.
{"formula": "Yb4OCl6", "space_group": "P6_3mc", "property": "piezoelectric response", "method": {"name": "r²SCAN, from the Berry phases and stresses of strained cells, the Born charges and the vibrations at Γ, at 0 K", "program": "dft", "known_error": "In our tests of r²SCAN on three crystals like wurtzite, d₃₃ was 2 to 20% from the measured one, and a soft crystal's coefficients, or those whose electrons' and atoms' parts largely cancel, can be much further off."}, "notes": ["The coefficients are the independent ones of one domain, in Voigt's notation, with x along a and y in the plane of a and b. e is for a held strain, and d for a free crystal. Both change sign in the inverted crystal.", "The remaining notes are on the crystal's structure and ground state.", "r²SCAN binds trivalent Yb too weakly, by about 0.6 eV for each Yb atom beyond its usual error, and divalent YbCl₂ by 0.4, in our tests against measurement.", "r²SCAN puts ytterbium's filled 4f states too high, so the real gap may be much wider than r²SCAN's.", "With spin–orbit coupling a gap in r²SCAN is usually too narrow, so it needn't be nearer the real one than the gap without."], "caution": "Some of these results are doubtful; see the notes after them.", "structure": {"cell": {"a": 9.051, "c": 6.819}, "sites": [["Yb", "2b", "1/3", "2/3", 0], ["Yb", "6c", 0.1976, 0.8024, 0.4334], ["O", "2b", "1/3", "2/3", 0.3256], ["Cl", "6c", 0.1384, 0.8616, 0.0464], ["Cl", "6c", 0.4643, 0.5357, 0.7213]], "relaxed_in": "r²SCAN", "starting_structure": "a calculated one from the Materials Project"}, "values": {"largest_longitudinal_e_C_per_m2": 0.11, "largest_longitudinal_d_pC_per_N": 2.1, "largest_shear_d_pC_per_N": 3.0, "size_of_hydrostatic_d_pC_per_N": 0.3, "largest_longitudinal_g_mV_m_per_N": 24.9, "largest_thickness_coupling_k2_percent": 0.2, "largest_shear_thickness_coupling_k2_percent": 0.2, "largest_clamped_film_e31f_C_per_m2": 0.08, "largest_harvesting_figure_GPa": 0.08, "e_C_per_m2": {"e15": 0.04, "e31": 0.04, "e33": -0.11}, "d_pC_per_N": {"d15": 2.9, "d31": 0.9, "d33": -2.1}, "elastic_constants_GPa": {"C11": 72.6, "C12": 38.7, "C13": 30.7, "C33": 76.1, "C44": 15.1}}, "ground_state": {"method": "r²SCAN", "program": "dft", "energy_above_hull_meV_per_atom": 0, "magnetic_order": "none"}, "notes_on_the_results": {"notes": ["The longitudinal e is largest in size along c, at −0.11 C/m². Of that, +0.03 comes from the electrons with the atoms held, and −0.14 from the atoms' shifts, to which the vibration at 138 cm⁻¹ (85% Yb and 15% Cl, by kinetic energy) gives −0.22.", "A plate's most nearly longitudinal thickness vibration has a coupling k² of up to 0.2%, with the plate's normal along c. Along it, the static permittivity with the cell held is 9.6, and the stiffness against stretching is 76 GPa. A shear thickness vibration's k² is up to 0.2%, with the normal along any direction 31° from c. Its motion is along (x, y, z) = (0.89, 0.00, −0.46) if the normal lies between x and z, with an e of 0.06 C/m² in size and a stiffness at zero field of 20.1 GPa. The static permittivity along that normal is 9.6.", "In a film that its substrate holds in the plane, the transverse coefficient e₃₁,f, which is the charge on its faces for a stretch in the plane, is up to 0.08 C/m² in size, with the film's normal along any direction 63° from c. With that normal, e₃₁,f is −0.08 C/m² for a stretch along (x, y, z) = (−0.46, 0.00, 0.89) if the normal lies between x and z, against 0.00 for one across that. Of the −0.08, +0.03 comes from the electrons with the atoms held, and −0.11 from the atoms' shifts, to which the vibration at 87 cm⁻¹ (87% Yb and 12% Cl, by kinetic energy) gives −0.25. The harvesting figure e₃₁,f²/ε is up to 0.08 GPa, with the normal along any direction 63° from c, where the film's relative permittivity is 9.8.", "In size, the largest longitudinal d is 2.1 pC/N, along c. The largest voltage coefficient g of a plate with electrodes on its faces, which is d over the free crystal's permittivity, both along its normal, is 24.9 mV m/N, along c. The largest shear coefficient of any cut is 3.0 pC/N in size, with the field along any direction 30° from c, and the shear in a plane that contains the field. The hydrostatic coefficient, which is the polarisation that an equal pressure on all sides gives, is 0.3 pC/N in size. For a field along the polar axis, in whichever sense gives the larger result, the least of the three principal strain coefficients is −0.9 pC/N.", "Spin–orbit coupling more than halves the gap in r²SCAN, so these values, which leave it out, may be far off.", "The remaining notes are on the crystal's structure and ground state.", "The ground state's band edges weren't searched for again with spin–orbit coupling, so its gap with that may be too wide."]}, "run_times": {"this_property": ["r²SCAN DFPT Γ-point phonons, permittivity and Born charges with their ground state (22 atoms, 80 k-points, 96-point k-mesh for the field's response in a reduced basis): 54 min on 16 vCPUs (AMD EPYC).", "r²SCAN single point with Berry-phase polarisation, 5 runs (22 atoms, 175 k-points): 1.9 to 4.1 min each on 16 vCPUs (AMD EPYC), summing to 14 min.", "Together these used 18 vCPU-hours."]}}